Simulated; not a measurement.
{"formula": "C12H26Cl4N2O2Pt", "space_group": "P-1", "property": "band gap", "method": {"name": "HSE06, without phonons or spin–orbit coupling, but for the values that name the coupling", "program": "dft", "known_error": ""}, "notes": ["If this gap lies between the filled and the empty d levels of Pt, excitations within that shell can absorb light far below it.", "The change that spin–orbit coupling makes to the gap is from HSE06 made self-consistent with it.", "Coordinates of k are in the reciprocal axes of the conventional cell."], "caution": "The crystal's structure or ground state is in some doubt; see the notes after the results.", "structure": {"cell": {"a": 6.228, "b": 8.05, "c": 10.455, "alpha": 91.18, "beta": 106.13, "gamma": 107.02}, "sites": [["N", "2i", 0.1661, 0.1004, 0.8652], ["H", "2i", 0.0508, 0.3382, 0.4538], ["H", "2i", 0.1525, 0.1675, 0.2872], ["H", "2i", 0.1318, 0.0594, 0.4303], ["H", "2i", 0.2132, 0.8337, 0.5657], ["H", "2i", 0.171, 0.7168, 0.7026], ["H", "2i", 0.196, 0.5555, 0.2902], ["H", "2i", 0.2537, 0.4334, 0.8014], ["H", "2i", 0.3014, 0.209, 0.9102], ["H", "2i", 0.3109, 0.4829, 0.6476], ["H", "2i", 0.2838, 0.7843, 0.3358], ["H", "2i", 0.4287, 0.6523, 0.439], ["H", "2i", 0.4331, 0.7242, 0.1548], ["H", "2i", 0.5315, 0.5725, 0.8008], ["Pt", "1a", 0, 0, 0], ["C", "2i", 0.0319, 0.1039, 0.3418], ["C", "2i", 0.0834, 0.7697, 0.6154], ["C", "2i", 0.1466, 0.0544, 0.7426], ["C", "2i", 0.3877, 0.4562, 0.7493], ["C", "2i", 0.3462, 0.6711, 0.3357], ["C", "2i", 0.4823, 0.304, 0.7451], ["O", "2i", 0.2879, 0.1459, 0.678], ["Cl", "2i", 0.011, 0.7168, 0.9563], ["Cl", "2i", 0.3765, 0.0677, 0.1492]], "relaxed_in": "r²SCAN+rVV10", "starting_structure": "a measured one from the Crystallography Open Database"}, "values": {"band_gap_eV": 3.59, "gap_type": "direct", "valence_top_at": "zone-boundary point k = (0.5, 0, −0.5)", "conduction_bottom_at": "zone-boundary point k = (0.5, 0, −0.5)", "least_direct_gap_eV": 3.59, "band_gap_with_spin_orbit_eV": 3.55, "least_direct_gap_with_spin_orbit_eV": 3.55}, "ground_state": {"method": "r²SCAN+rVV10", "program": "dft", "energy_above_hull_meV_per_atom": 141, "band_gap_eV": 2.48, "band_gap_with_spin_orbit_eV": 2.42, "magnetic_order": "none"}, "notes_on_the_results": {"notes": ["The valence bands are as high at the zone-boundary point k = (−0.5, 0.5, 0.5), to within 0.01 eV.", "The conduction bands are as low at the zone-boundary point k = (0, 0, 0.5), to within 0.01 eV.", "The remaining notes are on the crystal's structure and ground state.", "The crystal's relaxation moved far from the starting structure.", "Its volume ends 6% smaller than in the measured structure from which it began. The calculation leaves out thermal and zero-point expansion."]}, "run_times": {"this_property": ["HSE06 single point with band energies (47 atoms, 24 k-points, bands at 5 k-points): 26 s on 32 vCPUs (Intel Xeon).", "HSE06 single point with band energies (47 atoms, 12 k-points, bands at 4 k-points): 29 s on 16 vCPUs (Intel Xeon).", "HSE06+SOC single point with band energies (47 atoms, 12 k-points, bands at 4 k-points): 2.6 min on 32 vCPUs (Intel Xeon).", "Together these used 1.8 vCPU-hours."]}}